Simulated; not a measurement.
{"formula": "CeThN2Te", "space_group": "I4mm", "property": "refractive index and optical absorption", "method": {"name": "r²SCAN with spin–orbit coupling, by independent particles, with the shift that would give HSE06's gap without the coupling, and without excitons, local fields or phonons", "program": "dft", "known_error": "In our tests it missed 15 measured gaps of compounds of Tl, Pb or Bi by 0.4 eV on average, mostly too low, and eight refractive indices were 4% too high."}, "notes": ["Each transition is smeared by 0.1 eV, which limits how well an onset is placed.", "The remaining notes are on the crystal's structure and ground state.", "With spin–orbit coupling a gap in r²SCAN is usually too narrow, so it needn't be nearer the real one than the gap without."], "caution": "Some of these results are doubtful; see the notes after them.", "values": {"refractive_index_at_long_wavelengths": 3.16, "electronic_permittivity": 9.97, "refractive_index_at_589_nm": 3.7, "refractive_index_at_589_nm_by_polarisation": {"across c": 3.72, "along c": 3.66}, "birefringence_at_long_wavelengths": 0.238, "birefringence_at_589_nm": 0.055, "abbe_number": null, "onset_of_direct_absorption_at_1_per_μm_eV": 1.42, "onset_above_band_gap_eV": 0.15, "onset_of_direct_absorption_at_10_per_μm_eV": 1.87, "direct_absorption_at_589_nm_per_μm": 17, "efficiency_of_an_ideal_solar_cell_0.5_μm_thick_by_direct_absorption_percent": 28.2}, "structure": {"cell": {"a": 4.054, "c": 12.987}, "sites": [["Ce", "2a", 0, 0, 0], ["Th", "2a", 0, 0, 0.3276], ["N", "4b", 0, 0.5, 0.4174], ["Te", "2a", 0, 0, 0.6645]], "relaxed_in": "r²SCAN", "starting_structure": "a calculated one from the Alexandria database"}, "ground_state": {"method": "r²SCAN", "program": "dft", "energy_above_hull_meV_per_atom": 5, "magnetic_order": "none"}, "notes_on_the_results": {"notes": ["Every transition is moved up by 0.73 eV, which without the coupling would make the least direct gap 1.67 eV, as in HSE06. The coupling narrows r²SCAN's least direct gap by 0.26 eV, to 0.67 eV, which the shift makes 1.40 eV. It narrows r²SCAN's band gap by 0.32 eV, and the same change turns the 1.59 eV in HSE06 into 1.27 eV.", "Some polarisation reaches 1 per μm at 1.40 eV, and at 1.55 eV all of them do, a spread of 0.15 eV. By axis, it is first reached at 1.40 eV across c and 1.55 eV along c.", "Up to 8 eV, the mean ε₂, smoothed by 0.1 eV, has peaks of 8.0 at 2.8 eV and 11 at 5.5 eV.", "Light of 589 nm lies above the direct gap, so the index there is the real part of a complex one, which we haven't tested and which can change fast with the wavelength. The mean index doesn't rise from 656 nm to 486, where it is 3.74 and 3.46, so it has no Abbe number.", "Sunlight (AM1.5G) offers 36.8 mA/cm² above the band gap of 1.27 eV, of which a film 500 nm thick on a mirror, with no reflection at its front, absorbs 31.6 by direct transitions. With only the radiative loss of a perfect absorber with that gap, a film's efficiency would be 28.2%. That is as uncertain as the absorption near the edge.", "Without the coupling, by the same functional and shift, absorption would reach 1 per μm at 1.67 eV, which is 0.08 eV above its band gap of 1.59 eV; the spread between polarisations would be 0.15 eV; at 589 nm the absorption would be 16 per μm and the index 3.77; a film's efficiency would be 27.5%.", "The shift exceeds the unshifted direct gap with the coupling, so the strength of the absorption near the edge is uncertain. r²SCAN misplaces the f levels of Ce, so the transitions from or to them are unreliable.", "The remaining notes are on the crystal's structure and ground state.", "Without spin–orbit coupling, a narrow gap in r²SCAN of a compound of Sb, Te, Hg or Tl can be too wide as well as too narrow."]}, "run_times": {"this_property": ["HSE06 single point with band energies (5 atoms, 147 k-points, bands at 8 k-points): 84 s on 16 vCPUs (AMD EPYC).", "r²SCAN+SOC single point with band energies (5 atoms, 147 k-points, with a search for the band edges over many further k-points): 10 s on 16 vCPUs (AMD EPYC).", "r²SCAN+SOC single point with independent-particle optics (5 atoms, 243 k-points, 30,375-point k-mesh for the optics, 90 empty bands): 15 min on 32 vCPUs (AMD EPYC).", "r²SCAN single point with independent-particle optics (5 atoms, 243 k-points, 30,375-point k-mesh for the optics, 70 bands): 1.7 min on 16 vCPUs (AMD EPYC).", "r²SCAN single point with independent-particle optics (5 atoms, 288 k-points, 144-point k-mesh for the optics, 70 bands, k·p interpolation between the k-points): 29 s on 4 vCPUs (AMD EPYC).", "Together these used 8.7 vCPU-hours."]}}